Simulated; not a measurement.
{"formula": "Ni2AgZn9", "space_group": "P4/mmm", "property": "plasma frequency and Fermi velocity", "method": {"name": "r²SCAN", "program": "The DFT code and BoltzTraP2 26.3.1", "known_error": "In our tests on 28 metals, its plasma frequencies missed the measured ones by 13% in the median and were mostly too high, most of all in the magnets Fe and FeSn, at 1.7 and 2.6 times the measured."}, "notes": ["BoltzTraP2 interpolated the bands from 2052 irreducible k-points. The sums over the Fermi surface are at 300 K, without spin–orbit coupling. The plasma frequency is Drude's, unscreened. All electrons are taken to have one mean free path λ, which isn't calculated. Correlations that make electrons heavier are left out."], "structure": {"cell": {"a": 3.765, "c": 11.265}, "sites": [["Ni", "2g", 0, 0, 0.3409], ["Ag", "1a", 0, 0, 0], ["Zn", "1c", 0.5, 0.5, 0], ["Zn", "2e", 0, 0.5, 0.5], ["Zn", "2h", 0.5, 0.5, 0.3402], ["Zn", "4i", 0, 0.5, 0.1825]], "relaxed_in": "r²SCAN", "starting_structure": "a calculated one from the Alexandria database"}, "values": {"plasma_frequency_eV": 7.55, "rms_fermi_velocity_1e5_m_per_s": 10.1, "resistivity_times_mean_free_path_1e-16_ohm_m2": 9.02, "lowest_plasma_frequency_eV": 7.19, "highest_plasma_frequency_eV": 7.72, "resistivity_times_mean_free_path_along_best_axis_1e-16_ohm_m2": 8.72, "resistivity_times_mean_free_path_along_worst_axis_1e-16_ohm_m2": 9.7}, "ground_state": {"method": "r²SCAN", "program": "dft", "energy_above_hull_meV_per_atom": 57, "magnetic_order": "none"}, "notes_on_the_results": {"notes": ["The plasma frequency is 7.72 eV in the ab plane and 7.19 along c, with a root mean square of 7.55. On their own k-mesh, these sums have 0.28 states per eV and atom at the Fermi level.", "The resistivity times λ is 8.72 × 10⁻¹⁶ Ω m² in the ab plane and 9.70 along c, with a harmonic mean of 9.02."]}, "run_times": {"this_property": ["r²SCAN single point with band energies (12 atoms, 288 k-points, bands at 56 k-points): 19 s on 4 vCPUs (AMD EPYC).", "r²SCAN single point with band energies, 9 runs (12 atoms, 288 k-points): from 12 s (bands at 140 k-points) to 26 s (bands at 1,026 k-points) on 16 vCPUs (AMD EPYC), summing to 3.0 min.", "BoltzTraP2, band interpolation and Boltzmann transport, 5 runs (12 atoms, 6 bands): from 11 s (140 irreducible k-points) to 35 s (2,052 irreducible k-points) on 4 vCPUs (Intel Xeon), summing to 85 s.", "Together these used 55 vCPU-minutes."]}}